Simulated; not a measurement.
{"formula": "PdV2Te6", "space_group": "C2/m", "property": "magnetic moments under pressure", "method": {"name": "r²SCAN+rVV10, from cells of slightly less and more volume with the shape and atoms relaxed, at 0 K", "program": "dft", "known_error": "In our tests of r²SCAN on three strongly magnetic metals, the net moment's fall with pressure was within 12% of the measured one in two of them, but three times too small in YFe₂, and in 29 crystals whose d ln m/d ln V was 1 or more, another meta-GGA found no magnetic order in half, and typically differed by a factor of two in the rest."}, "notes": ["Its molecules, chains or layers are only weakly bound to one another, so the modulus, and any slope per GPa, is rough.", "The values leave out spin–orbit coupling.", "The remaining notes are on the crystal's structure and ground state.", "r²SCAN+rVV10 can give a metal moments that are too large, or that the real one lacks, and can choose the wrong order."], "caution": "Some of these results are doubtful; see the notes after them.", "structure": {"cell": {"a": 13.954, "b": 3.832, "c": 8.969, "beta": 102.98}, "sites": [["Pd", "2a", 0, 0, 0], ["V", "4i", 0.3142, 0, 0.6375], ["Te", "4i", 0.0416, 0, 0.3099], ["Te", "4i", 0.3204, 0, 0.3452], ["Te", "4i", 0.361, 0, 0.9504]], "relaxed_in": "r²SCAN+rVV10", "starting_structure": "a calculated one from the Alexandria database"}, "values": {"log_moment_slope_with_log_volume": 0.44, "hydrostatic_bulk_modulus_GPa": 33.3}, "ground_state": {"method": "r²SCAN+rVV10", "program": "dft", "energy_above_hull_meV_per_atom": 70, "magnetic_order": "antiferromagnetic"}, "notes_on_the_results": {"notes": ["With 2% less and more volume (steps of 0.02 in ln V), and the shape and atoms relaxed, in the same magnetic order, the pressure changes by +0.71 and −0.62 GPa, which is a bulk modulus of 33.3 GPa. Each 1% of volume changes a by 0.61%, b by 0.15% and c by 0.38%, and the angles too.", "The integral of the spin density's size, which is 0.56 μB per atom, changes by −0.93% when squeezed and by +0.83% when stretched, so d ln m/d ln V is 0.44.", "Its elastic constants didn't settle whether the structure is mechanically stable, and these results are for it with its symmetry kept."]}, "run_times": {"this_property": ["r²SCAN+rVV10 relaxation in a fixed cell, 9 runs (18 atoms, 216 k-points, spin-polarised): from 61 s (1 step) to 4.4 min (4 steps) on 16 vCPUs (AMD EPYC), summing to 19 min."]}}